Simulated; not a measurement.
{"molecule": "[InCl3]2", "what": "The cross section and rate for the ionisation of indium trichloride dimer by electrons, with its polarisability, in the gas", "formula": "Cl6In2", "about": "Each species is calculated as one molecule in vacuum, in its lowest form found. Molecules are chosen to fill series, and some have never been made.", "series": ["The ions of the dimer of MCl3, in the gas", "The ions of the dimer of InX3, in the gas"], "method": {"structure": "The lowest form found of the neutral, a singlet, from starts that the learned potential OrbMol-v2 proposed. It was relaxed in ωB97X-D3(BJ), in PySCF.", "cross_section": "The binary-encounter-Bethe (BEB) model of Kim and Rudd (Phys. Rev. A 50, 3954), a formula with no fitted constant, on the binding and kinetic energies of Hartree–Fock orbitals from PySCF 2.15.1. Those are in def2-TZVP. The level with the largest share (83%) of the orbital that ωB97X-D3(BJ)'s ion lacks is moved to ωB97M-V's vertical ionisation energy, as is any that lies above that, and the others keep Hartree–Fock's energies, which are often too deep. The rates depend strongly on those levels, so they're rougher than the peak. It's the total over all the ions that a collision gives, but leaves out excitation followed by autoionisation. Orbitals of like energies are listed together. Atoms beyond Ne have that basis uncontracted, and SBKJC core potentials, after Huo and Kim (Chem. Phys. Lett. 319, 576). Ionisation from those cores is left out.", "on_G₀W₀'s_levels": "The same sum, on ωB97X-D3(BJ)'s orbitals in that basis, with their binding energies from PySCF's G₀W₀ (density-fitted, by analytic continuation), and with no level moved. Each estimates a band of the photoelectron spectrum, without spin–orbit coupling, though beyond about 20 eV a real band often breaks up into satellites. Levels that DFT puts deeper than 40 eV only keep DFT's energies, and are marked so. A level's make-up is Löwdin's, in the free atoms' orbitals.", "dipole_and_polarisability": "ωB97M-V without its VV10 term, in PySCF, with all electrons in x2c-TZVPPall and diffuse functions. The polarisability is the electronic part alone, from the dipole in small static fields."}, "checks_against_measurements": ["On 13 measured peak cross sections of main-group molecules (etchants, CO2 and halides of Si, Ga, Ge and Sn), BEB on Hartree–Fock's levels is off by a mean of 1.54 Å² (20.6%), and it misses the limits that were set beforehand (20% in values, 50% in their differences, and 85% of those with the right sign). Its mean signed error is -9.8%, and its largest is 3.71 Å². Its differences between related molecules are 38% off, and 10 of the 11 that are clearly not zero have the right sign. On those 13, BEB on G₀W₀'s levels is off by 22.7%, and misses the limits too. On 7 more (alcohols, oxides of nitrogen and C2H2), which are too few to judge, the two are off by 12.5% and 20.6%, or 16.1% and 19.5% with a rough value for SiMe4.", "The rates, and the cross sections away from the peak, aren't checked.", "On 240 measured photoelectron bands up to 20 eV, of 50 small closed-shell molecules with no metal (matched in order), G₀W₀ is off by a mean of 0.24 eV (1.6%) and at most 1.0 eV, which passes the limit of 3% that was set beforehand. On 58 measured first bands of closed shells, many with heavy atoms, G₀W₀ is off by a mean of 0.15 eV (1.3%) and at most 0.5 eV, which passes the limit of 3% that was set beforehand. Radicals' aren't checked.", "On 16 measured polarisabilities (of hydrides, halides, three metallocenes and OsO4), ωB97M-V is off by a mean of 0.31 Å³ (3.6%), which passes the limit of 6% that was set beforehand, as do its trends. It had no case like this one, so this counts as unchecked."], "vertical_ionisation_energy_eV": {"ωB97M-V": 11.82, "PBE0-D3(BJ)": 11.03, "r²SCAN-D4": 10.56, "B2GP-PLYP-D3(BJ)": 11.79}, "Hartree–Fock_orbitals_[binding_eV,kinetic_eV,electrons]": [[12.9, 24.7, 8, "moved to the ionisation energy"], [13.0, 24.1, 8], [13.4, 27.3, 2], [14.1, 25.2, 4], [14.3, 25.0, 4], [14.9, 23.9, 2], [15.2, 21.3, 2], [15.5, 23.7, 2], [17.3, 21.0, 4], [28.8, 47.0, 4], [28.8, 51.7, 4], [29.5, 77.7, 2], [30.6, 109.6, 2], [30.6, 122.5, 8], [31.1, 56.5, 2], [31.3, 88.3, 6], [31.9, 52.2, 2], [32.1, 59.8, 2], [100.0, 89.6, 12], [147.2, 59.6, 4]], "BEB_cross_section_Å²": {"12 eV": 0.0698, "15 eV": 2.26, "20 eV": 8.04, "30 eV": 15.6, "50 eV": 22.1, "70 eV": 23.6, "100 eV": 23.1, "200 eV": 18.6, "500 eV": 11.1, "1000 eV": 6.84}, "its_peak": {"eV": 76, "Å²": 23.7}, "BEB_rate_coefficient_for_Maxwellian_electrons_m³_per_s": {"kT = 2 eV": {"value": 3e-16, "with_the_methods'_highest_and_lowest_ionisation_energies": [3e-16, 5.1e-16]}, "kT = 3 eV": {"value": 3.3e-15, "with_the_methods'_highest_and_lowest_ionisation_energies": [3.3e-15, 4.6e-15]}, "kT = 5 eV": {"value": 2.6e-14, "with_the_methods'_highest_and_lowest_ionisation_energies": [2.6e-14, 3.2e-14]}, "kT = 10 eV": {"value": 1.5e-13, "with_the_methods'_highest_and_lowest_ionisation_energies": [1.5e-13, 1.7e-13]}}, "on_G₀W₀'s_levels": {"G₀W₀_levels_[binding_eV,kinetic_eV,electrons,make-up]": [[12.1, 25.0, 14, "98% Cl 3p"], [12.3, 24.0, 2, "93% Cl 3p"], [12.6, 28.2, 2, "97% Cl 3p"], [13.2, 25.7, 8, "94% Cl 3p"], [13.9, 24.3, 2, "82% Cl 3p"], [14.1, 21.4, 2, "87% Cl 3p"], [14.3, 24.1, 2, "84% Cl 3p"], [16.2, 21.4, 4, "66% Cl 3p, 24% In 5s"], [24.6, 58.9, 2, "54% Cl 3s, 37% In 4d"], [24.6, 63.7, 6, "51% Cl 3s, 41% In 4d"], [25.3, 90.0, 2, "65% In 4d, 31% Cl 3s"], [26.5, 119.9, 10, "99% In 4d"], [26.6, 54.6, 2, "49% Cl 3s, 40% In 4d"], [26.9, 31.1, 2, "66% Cl 3s"], [26.9, 73.3, 6, "59% In 4d, 35% Cl 3s"], [27.2, 45.9, 2, "59% Cl 3s, 34% In 4d"], [87.5, 89.8, 12, "100% In 4p", "DFT's"], [130.6, 60.4, 4, "99% In 4s", "DFT's"]], "BEB_cross_section_Å²": {"15 eV": 3.12, "20 eV": 9.51, "30 eV": 17.8, "50 eV": 24.9, "70 eV": 26.4, "100 eV": 25.7, "200 eV": 20.5, "500 eV": 12.3, "1000 eV": 7.49}, "its_peak": {"eV": 74, "Å²": 26.4}, "BEB_rate_coefficient_for_Maxwellian_electrons_m³_per_s": {"kT = 2 eV": 3.9e-16, "kT = 3 eV": 4.1e-15, "kT = 5 eV": 3.1e-14, "kT = 10 eV": 1.8e-13}, "agreement": "Its first level, at 12.03 eV, is 2% above ωB97M-V's vertical ionisation energy without its spin–orbit shift. Its peak is 11% above that on Hartree–Fock's levels, and its rate at kT = 3 eV is 23% above theirs."}, "in_ωB97M-V": {"dipole_moment_D": 0.0, "mean_polarisability_Å³": 22.2}, "atoms_in_ωB97X-D3(BJ)_Å": "In 0.000 0.000 0.000; Cl -0.734 0.939 -2.169; Cl -0.763 1.350 1.677; Cl -0.166 -2.276 -0.095; In 1.596 1.583 -2.702; Cl 2.330 0.644 -0.533; Cl 2.360 0.234 -4.379; Cl 1.763 3.859 -2.607", "run_times": ["ωB97X-D3(BJ) relaxations of a neutral species, with its vibrations, and its single points in four functionals and with spin–orbit coupling, and its ions at that structure, its Hartree–Fock orbitals and its dipole in small fields, in PySCF (8 atoms): 2,210 s on 8 vCPUs (AMD EPYC).", "ωB97X-D3(BJ) single points of a neutral and its cation, with the neutral's Hartree–Fock orbitals and G0W0 levels, in PySCF (8 atoms): 374 s on 8 vCPUs (Intel Xeon)."]}